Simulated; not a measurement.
{"material": "amorphous Mg₀.₈Si₀.₂O₀.₈₇N₀.₂₂ on 4H-SiC", "family": "amorphous insulators on GaN and silicon carbide", "design": {"channel": "4H-SiC", "host": "Mg", "guest": "Si", "share": 0.2, "nitrogen": 0.2}, "what": "one periodic stack of amorphous Mg₀.₈Si₀.₂O₀.₈₇N₀.₂₂ and 4H-SiC(0001), with two interfaces", "formula": "Mg48C120H24N16O60Si132", "method": "Quenched from the melt with the learned potential PET-MAD, and partly relaxed in r²SCAN with the channel's inner planes held. The barriers use this stack's line-up, HSE06 edges for the channel, and dielectric-dependent PBE0 edges for the vibrating glass. The channel is two mirrored halves, whose backs are capped with hydrogen and face each other across a gap.", "check_against_measurements": {"summary": "Barriers for holes were compared with 18 photoemission values from three groups, mostly of simple oxides on GaN. A change of insulator within one group's values was 0.63 eV off, against 1.03 eV for predicting no change, but among the metal oxides alone it was hardly better than predicting no change. Barriers for electrons failed the same check (1.6 eV off, no better than no change), and oxynitrides, the interface's own dipole and the other properties are unchecked.", "properties": {"barrier for holes": {"bar": "missed, with an error in a change of 0.63 eV, where 0.5 was allowed and predicting no change gives 1.03", "least_change_taken_as_resolved": "0.65 eV"}}, "failed": {"barrier for electrons": "an error in a change of 1.63 eV, against a bar of 0.50 and 1.60 for predicting no change"}}, "known_limit": "Against 12 measured cases on GaN and SiC, ten of this method's conduction edges were within about 0.8 eV, as often high as low. MgO's was about 3 eV too low, and that of an oxide of Al and Ti 1.5 eV too high. So a change in the barrier for electrons between insulators was no better than predicting none.", "caveats": ["By our own rule, a cell is partly crystallised if its cations' strongest Bragg peak is over half a perfect crystal's. Glassy ones have 0.15 to 0.4 of it, and some lie between.", "The hybrid's gaps of these glasses can miss those of real films by about 2 eV either way. Silica's is 9.9 eV against a measured 8.9 (Afanas'ev and Stesmans, 2000), and MgO's barriers on GaN are 2.3 eV for holes and 0.1 for electrons, against a measured 1.2 and 2.8 (Supardan and colleagues, 2019)."], "why_null": "On GaN, this method put the conduction edge about 3 eV too low for MgO, and 1.5 eV too high for an oxide of Al and Ti, so it gives no barrier for electrons for insulators like those.", "quench_ps": 13.8, "partly_crystallised": false, "strongest_bragg_peak_of_the_cations": 0.336, "barriers_ev": {"electrons": null, "holes": 0.528}, "r2scan_gap_at_one_k_point_ev": 0.694, "largest_force_left_ev_angstrom": 0.067, "structure_from_learned_potential": {"lattice_angstrom": [[9.228, 5.328, 0.0], [-9.228, 5.328, 0.0], [0.0, 0.0, 47.201]], "sites_fractional": [["Si", 0.9963, 0.5016, 0.5811], ["Si", 0.1647, 0.8312, 0.5821], ["Si", 0.9958, 0.0025, 0.5815], ["Si", 0.165, 0.3337, 0.577], ["Si", 0.328, 0.6627, 0.5815], ["Si", 0.3309, 0.1655, 0.5806], ["Si", 0.4973, 0.4987, 0.5797], ["Si", 0.6636, 0.8312, 0.5792], ["Si", 0.4984, 0.9973, 0.5817], ["Si", 0.6591, 0.3297, 0.5806], ["Si", 0.8285, 0.6648, 0.5812], ["Si", 0.833, 0.1679, 0.5797], ["C", 0.1653, 0.6681, 0.5675], ["C", 0.3318, 0.9985, 0.5688], ["C", 0.1657, 0.1653, 0.5667], ["C", 0.3322, 0.5007, 0.5667], ["C", 0.495, 0.8311, 0.5678], ["C", 0.495, 0.3307, 0.5671], ["C", 0.6641, 0.6646, 0.5668], ["C", 0.8308, 0.9995, 0.5666], ["C", 0.6629, 0.164, 0.5677], ["C", 0.827, 0.4977, 0.5674], ["C", 0.9988, 0.834, 0.5691], ["C", 0.9984, 0.3348, 0.5662], ["Si", 0.1665, 0.6673, 0.5275], ["Si", 0.333, 0.9994, 0.5277], ["Si", 0.1665, 0.166, 0.5269], ["Si", 0.3333, 0.5007, 0.5268], ["Si", 0.4987, 0.8332, 0.5274], ["Si", 0.4992, 0.3329, 0.5271], ["Si", 0.6666, 0.6662, 0.527], ["Si", 0.8332, 0.0, 0.5271], ["Si", 0.666, 0.1659, 0.5274], ["Si", 0.8321, 0.4996, 0.5275], ["Si", 0.9999, 0.8333, 0.528], ["Si", 0.9994, 0.3337, 0.5267], ["C", 0.1667, 0.5, 0.514], ["C", 0.3333, 0.8333, 0.514], ["C", 0.1667, 1.0, 0.514], ["C", 0.3333, 0.3333, 0.514], ["C", 0.5, 0.6667, 0.514], ["C", 0.5, 0.1667, 0.514], ["C", 0.6667, 0.5, 0.514], ["C", 0.8333, 0.8333, 0.514], ["C", 0.6667, 1.0, 0.514], ["C", 0.8333, 0.3333, 0.514], ["C", 0.0, 0.6667, 0.514], ["C", 0.0, 0.1667, 0.514], ["Si", 0.1667, 0.5, 0.4739], ["Si", 0.3333, 0.8333, 0.4739], ["Si", 0.1667, 1.0, 0.4739], ["Si", 0.3333, 0.3333, 0.4739], ["Si", 0.5, 0.6667, 0.4739], ["Si", 0.5, 0.1667, 0.4739], ["Si", 0.6667, 0.5, 0.4739], ["Si", 0.8333, 0.8333, 0.4739], ["Si", 0.6667, 1.0, 0.4739], ["Si", 0.8333, 0.3333, 0.4739], ["Si", 0.0, 0.6667, 0.4739], ["Si", 0.0, 0.1667, 0.4739], ["C", 0.1667, 0.6667, 0.4605], ["C", 0.3333, 0.0, 0.4605], ["C", 0.1667, 0.1667, 0.4605], ["C", 0.3333, 0.5, 0.4605], ["C", 0.5, 0.8333, 0.4605], ["C", 0.5, 0.3333, 0.4605], ["C", 0.6667, 0.6667, 0.4605], ["C", 0.8333, 0.0, 0.4605], ["C", 0.6667, 0.1667, 0.4605], ["C", 0.8333, 0.5, 0.4605], ["C", 0.0, 0.8333, 0.4605], ["C", 0.0, 0.3333, 0.4605], ["Si", 0.1667, 0.6667, 0.4205], ["Si", 0.3333, 0.0, 0.4205], ["Si", 0.1667, 0.1667, 0.4205], ["Si", 0.3333, 0.5, 0.4205], ["Si", 0.5, 0.8333, 0.4205], ["Si", 0.5, 0.3333, 0.4205], ["Si", 0.6667, 0.6667, 0.4205], ["Si", 0.8333, 0.0, 0.4205], ["Si", 0.6667, 0.1667, 0.4205], ["Si", 0.8333, 0.5, 0.4205], ["Si", 0.0, 0.8333, 0.4205], ["Si", 0.0, 0.3333, 0.4205], ["C", 1.0, 0.5, 0.4073], ["C", 0.1667, 0.8333, 0.4073], ["C", 0.0, 0.0, 0.4073], ["C", 0.1667, 0.3333, 0.4073], ["C", 0.3333, 0.6667, 0.4073], ["C", 0.3333, 0.1667, 0.4073], ["C", 0.5, 0.5, 0.4073], ["C", 0.6667, 0.8333, 0.4073], ["C", 0.5, 1.0, 0.4073], ["C", 0.6667, 0.3333, 0.4073], ["C", 0.8333, 0.6667, 0.4073], ["C", 0.8333, 0.1667, 0.4073], ["Si", 1.0, 0.5, 0.3672], ["Si", 0.1667, 0.8333, 0.3672], ["Si", 0.0, 0.0, 0.3672], ["Si", 0.1667, 0.3333, 0.3672], ["Si", 0.3333, 0.6667, 0.3672], ["Si", 0.3333, 0.1667, 0.3672], ["Si", 0.5, 0.5, 0.3672], ["Si", 0.6667, 0.8333, 0.3672], ["Si", 0.5, 1.0, 0.3672], ["Si", 0.6667, 0.3333, 0.3672], ["Si", 0.8333, 0.6667, 0.3672], ["Si", 0.8333, 0.1667, 0.3672], ["C", 0.1667, 0.6667, 0.3539], ["C", 0.3333, 0.0, 0.3539], ["C", 0.1667, 0.1667, 0.3539], ["C", 0.3333, 0.5, 0.3539], ["C", 0.5, 0.8333, 0.3539], ["C", 0.5, 0.3333, 0.3539], ["C", 0.6667, 0.6667, 0.3539], ["C", 0.8333, 0.0, 0.3539], ["C", 0.6667, 0.1667, 0.3539], ["C", 0.8333, 0.5, 0.3539], ["C", 0.0, 0.8333, 0.3539], ["C", 0.0, 0.3333, 0.3539], ["H", 0.1667, 0.6667, 0.3312], ["H", 0.3333, 0.0, 0.3312], ["H", 0.1667, 0.1667, 0.3312], ["H", 0.3333, 0.5, 0.3312], ["H", 0.5, 0.8333, 0.3312], ["H", 0.5, 0.3333, 0.3312], ["H", 0.6667, 0.6667, 0.3312], ["H", 0.8333, 0.0, 0.3312], ["H", 0.6667, 0.1667, 0.3312], ["H", 0.8333, 0.5, 0.3312], ["H", 0.0, 0.8333, 0.3312], ["H", 0.0, 0.3333, 0.3312], ["Si", 0.0082, 0.4961, 0.996], ["Si", 0.1689, 0.8394, 0.9981], ["Si", 0.9996, 0.9989, 0.9981], ["Si", 0.1659, 0.3305, 0.0005], ["Si", 0.335, 0.6676, 0.0075], ["Si", 0.3312, 0.1706, 0.9991], ["Si", 0.5026, 0.5033, 0.0001], ["Si", 0.6692, 0.8372, 0.9999], ["Si", 0.4997, 0.0025, 0.0003], ["Si", 0.6675, 0.332, 0.0071], ["Si", 0.8353, 0.6664, 0.9981], ["Si", 0.8404, 0.1707, 0.9999], ["C", 0.1669, 0.6684, 0.0118], ["C", 0.3343, 0.0039, 0.0128], ["C", 0.1656, 0.1656, 0.0139], ["C", 0.3357, 0.5002, 0.0138], ["C", 0.5014, 0.8357, 0.0138], ["C", 0.5019, 0.3368, 0.0136], ["C", 0.6692, 0.668, 0.0122], ["C", 0.8339, 0.0005, 0.0135], ["C", 0.668, 0.1656, 0.014], ["C", 0.8386, 0.4999, 0.0111], ["C", 0.9998, 0.8305, 0.0126], ["C", 0.0045, 0.3368, 0.014], ["Si", 0.1656, 0.6667, 0.0533], ["Si", 0.3325, 0.0008, 0.0529], ["Si", 0.1653, 0.1654, 0.0532], ["Si", 0.3335, 0.4993, 0.0543], ["Si", 0.5007, 0.8343, 0.0543], ["Si", 0.4997, 0.3337, 0.0541], ["Si", 0.668, 0.6675, 0.0529], ["Si", 0.8344, 0.0003, 0.053], ["Si", 0.6669, 0.1661, 0.0542], ["Si", 0.8354, 0.5007, 0.0532], ["Si", 0.9999, 0.8335, 0.0526], ["Si", 0.0009, 0.3337, 0.0533], ["C", 0.1667, 0.5, 0.0666], ["C", 0.3333, 0.8333, 0.0666], ["C", 0.1667, 1.0, 0.0666], ["C", 0.3333, 0.3333, 0.0666], ["C", 0.5, 0.6667, 0.0666], ["C", 0.5, 0.1667, 0.0666], ["C", 0.6667, 0.5, 0.0666], ["C", 0.8333, 0.8333, 0.0666], ["C", 0.6667, 1.0, 0.0666], ["C", 0.8333, 0.3333, 0.0666], ["C", 0.0, 0.6667, 0.0666], ["C", 0.0, 0.1667, 0.0666], ["Si", 0.1667, 0.5, 0.1067], ["Si", 0.3333, 0.8333, 0.1067], ["Si", 0.1667, 1.0, 0.1067], ["Si", 0.3333, 0.3333, 0.1067], ["Si", 0.5, 0.6667, 0.1067], ["Si", 0.5, 0.1667, 0.1067], ["Si", 0.6667, 0.5, 0.1067], ["Si", 0.8333, 0.8333, 0.1067], ["Si", 0.6667, 1.0, 0.1067], ["Si", 0.8333, 0.3333, 0.1067], ["Si", 0.0, 0.6667, 0.1067], ["Si", 0.0, 0.1667, 0.1067], ["C", 0.1667, 0.6667, 0.12], ["C", 0.3333, 0.0, 0.12], ["C", 0.1667, 0.1667, 0.12], ["C", 0.3333, 0.5, 0.12], ["C", 0.5, 0.8333, 0.12], ["C", 0.5, 0.3333, 0.12], ["C", 0.6667, 0.6667, 0.12], ["C", 0.8333, 0.0, 0.12], ["C", 0.6667, 0.1667, 0.12], ["C", 0.8333, 0.5, 0.12], ["C", 0.0, 0.8333, 0.12], ["C", 0.0, 0.3333, 0.12], ["Si", 0.1667, 0.6667, 0.16], ["Si", 0.3333, 0.0, 0.16], ["Si", 0.1667, 0.1667, 0.16], ["Si", 0.3333, 0.5, 0.16], ["Si", 0.5, 0.8333, 0.16], ["Si", 0.5, 0.3333, 0.16], ["Si", 0.6667, 0.6667, 0.16], ["Si", 0.8333, 0.0, 0.16], ["Si", 0.6667, 0.1667, 0.16], ["Si", 0.8333, 0.5, 0.16], ["Si", 0.0, 0.8333, 0.16], ["Si", 0.0, 0.3333, 0.16], ["C", 1.0, 0.5, 0.1733], ["C", 0.1667, 0.8333, 0.1733], ["C", 0.0, 0.0, 0.1733], ["C", 0.1667, 0.3333, 0.1733], ["C", 0.3333, 0.6667, 0.1733], ["C", 0.3333, 0.1667, 0.1733], ["C", 0.5, 0.5, 0.1733], ["C", 0.6667, 0.8333, 0.1733], ["C", 0.5, 1.0, 0.1733], ["C", 0.6667, 0.3333, 0.1733], ["C", 0.8333, 0.6667, 0.1733], ["C", 0.8333, 0.1667, 0.1733], ["Si", 1.0, 0.5, 0.2134], ["Si", 0.1667, 0.8333, 0.2134], ["Si", 0.0, 0.0, 0.2134], ["Si", 0.1667, 0.3333, 0.2134], ["Si", 0.3333, 0.6667, 0.2134], ["Si", 0.3333, 0.1667, 0.2134], ["Si", 0.5, 0.5, 0.2134], ["Si", 0.6667, 0.8333, 0.2134], ["Si", 0.5, 1.0, 0.2134], ["Si", 0.6667, 0.3333, 0.2134], ["Si", 0.8333, 0.6667, 0.2134], ["Si", 0.8333, 0.1667, 0.2134], ["C", 0.1667, 0.6667, 0.2267], ["C", 0.3333, 0.0, 0.2267], ["C", 0.1667, 0.1667, 0.2267], ["C", 0.3333, 0.5, 0.2267], ["C", 0.5, 0.8333, 0.2267], ["C", 0.5, 0.3333, 0.2267], ["C", 0.6667, 0.6667, 0.2267], ["C", 0.8333, 0.0, 0.2267], ["C", 0.6667, 0.1667, 0.2267], ["C", 0.8333, 0.5, 0.2267], ["C", 0.0, 0.8333, 0.2267], ["C", 0.0, 0.3333, 0.2267], ["H", 0.1667, 0.6667, 0.2494], ["H", 0.3333, 0.0, 0.2494], ["H", 0.1667, 0.1667, 0.2494], ["H", 0.3333, 0.5, 0.2494], ["H", 0.5, 0.8333, 0.2494], ["H", 0.5, 0.3333, 0.2494], ["H", 0.6667, 0.6667, 0.2494], ["H", 0.8333, 0.0, 0.2494], ["H", 0.6667, 0.1667, 0.2494], ["H", 0.8333, 0.5, 0.2494], ["H", 0.0, 0.8333, 0.2494], ["H", 0.0, 0.3333, 0.2494], ["Mg", 0.6082, 0.3649, 0.7584], ["Mg", 0.8611, 0.2018, 0.6785], ["Mg", 0.8924, 0.536, 0.9364], ["O", 0.4704, 0.962, 0.8008], ["Mg", 0.6643, 0.1242, 0.7945], ["O", 0.9441, 0.6692, 0.6786], ["O", 0.6281, 0.7949, 0.7153], ["O", 0.672, 0.0133, 0.9059], ["O", 0.2308, 0.8457, 0.7118], ["O", 0.5096, 0.0068, 0.9663], ["N", 0.8509, 0.1851, 0.9649], ["Si", 0.5865, 0.8232, 0.6826], ["O", 0.9706, 0.6264, 0.7982], ["Mg", 0.8308, 0.6651, 0.8213], ["Mg", 0.0525, 0.5853, 0.8317], ["Mg", 0.8259, 0.9904, 0.7131], ["Mg", 0.316, 0.1986, 0.7916], ["O", 0.6224, 0.5299, 0.8244], ["O", 0.3163, 0.6495, 0.6163], ["O", 0.8728, 0.6171, 0.8624], ["Mg", 0.4659, 0.5046, 0.6959], ["N", 0.004, 0.0305, 0.6175], ["Mg", 0.4515, 0.7751, 0.7992], ["N", 0.9847, 0.1085, 0.863], ["Mg", 0.2578, 0.4837, 0.8363], ["O", 0.4836, 0.495, 0.9651], ["O", 0.3506, 0.1799, 0.8319], ["O", 0.9956, 0.5007, 0.7178], ["Mg", 0.2824, 0.3567, 0.7453], ["O", 0.9957, 0.4646, 0.8664], ["O", 0.3502, 0.3727, 0.9181], ["O", 0.2669, 0.185, 0.722], ["O", 0.8184, 0.0699, 0.7971], ["O", 0.6405, 0.3098, 0.6153], ["Mg", 0.673, 0.6954, 0.9434], ["Mg", 0.4934, 0.1582, 0.6397], ["Mg", 0.6781, 0.0158, 0.9469], ["N", 0.3417, 0.6311, 0.9065], ["O", 0.488, 0.958, 0.7322], ["Si", 0.0081, 0.3162, 0.9495], ["O", 0.896, 0.2018, 0.7188], ["Si", 0.0006, 0.1793, 0.628], ["Mg", 0.0945, 0.5616, 0.7777], ["O", 0.6526, 0.8347, 0.9658], ["O", 0.4583, 0.9991, 0.8674], ["N", 0.8458, 0.1753, 0.6163], ["O", 0.726, 0.3076, 0.7352], ["O", 0.5603, 0.6682, 0.6681], ["Mg", 0.0536, 0.8524, 0.702], ["N", 0.731, 0.984, 0.6735], ["N", 0.0228, 0.4865, 0.9598], ["O", 0.3728, 0.3162, 0.6728], ["Si", 0.9564, 0.5214, 0.6841], ["Mg", 0.7625, 0.696, 0.884], ["Mg", 0.7417, 0.694, 0.7234], ["O", 0.1201, 0.576, 0.6702], ["N", 0.4461, 0.1151, 0.686], ["O", 0.1688, 0.8364, 0.6189], ["O", 0.0439, 0.2601, 0.6582], ["Si", 0.8891, 0.335, 0.7341], ["O", 0.8254, 0.6527, 0.9629], ["O", 0.328, 0.8848, 0.914], ["O", 0.4431, 0.388, 0.7708], ["O", 0.995, 0.9845, 0.9647], ["Mg", 0.2001, 0.1641, 0.8619], ["Si", 0.84, 0.4526, 0.8736], ["N", 0.8129, 0.3649, 0.6734], ["Si", 0.3738, 0.5013, 0.8948], ["O", 0.0285, 0.7057, 0.9146], ["Mg", 0.8088, 0.8959, 0.7754], ["Mg", 0.9826, 0.6681, 0.6356], ["Mg", 0.0832, 0.7893, 0.8763], ["Mg", 0.0857, 0.8401, 0.8005], ["O", 0.6181, 0.4847, 0.7173], ["O", 0.2093, 0.0038, 0.8827], ["Mg", 0.8681, 0.9772, 0.8319], ["Si", 0.3077, 0.1592, 0.6902], ["Mg", 0.3362, 0.3395, 0.6338], ["O", 0.4978, 0.9923, 0.6183], ["O", 0.3312, 0.164, 0.6169], ["N", 0.1735, 0.3368, 0.9643], ["N", 0.4463, 0.6341, 0.8262], ["Mg", 0.3539, 0.92, 0.7642], ["O", 0.8249, 0.8237, 0.9155], ["O", 0.6573, 0.825, 0.6134], ["N", 0.5433, 0.5659, 0.88], ["O", 0.5985, 0.7486, 0.7733], ["O", 0.707, 0.318, 0.8568], ["O", 0.3366, 0.5382, 0.7217], ["O", 0.1778, 0.849, 0.9638], ["Mg", 0.1139, 0.0449, 0.7505], ["O", 0.1479, 0.2139, 0.774], ["O", 0.8222, 0.668, 0.6161], ["Mg", 0.1522, 0.0004, 0.6352], ["Mg", 0.2341, 0.6408, 0.7053], ["O", 0.9935, 0.2708, 0.9168], ["Mg", 0.8657, 0.0231, 0.8992], ["O", 0.1661, 0.8034, 0.8375], ["Mg", 0.6513, 0.6646, 0.6331], ["O", 0.7316, 0.7794, 0.8486], ["Mg", 0.1987, 0.6816, 0.9268], ["N", 0.3413, 0.1971, 0.9639], ["Mg", 0.0087, 0.2576, 0.792], ["Mg", 0.6482, 0.1866, 0.8926], ["O", 0.4937, 0.4952, 0.6144], ["Mg", 0.0404, 0.3092, 0.8779], ["O", 0.229, 0.9934, 0.7765], ["Mg", 0.6408, 0.3224, 0.6992], ["O", 0.6105, 0.2707, 0.7931], ["Si", 0.4047, 0.9461, 0.7024], ["N", 0.4233, 0.8239, 0.6804], ["O", 0.9174, 0.8622, 0.8047], ["O", 0.9657, 0.3659, 0.7642], ["Mg", 0.9963, 0.8407, 0.9398], ["O", 0.4684, 0.1567, 0.9108], ["Si", 0.572, 0.6284, 0.8462], ["Mg", 0.5183, 0.5612, 0.7924], ["N", 0.9944, 0.5081, 0.6162], ["Mg", 0.4768, 0.8418, 0.8945], ["Mg", 0.5682, 0.3216, 0.8297], ["Mg", 0.1425, 0.4826, 0.6368], ["Mg", 0.3388, 0.8074, 0.6399], ["Mg", 0.3577, 0.9868, 0.8315], ["O", 0.7864, 0.4067, 0.9061], ["O", 0.2978, 0.7104, 0.7675], ["Si", 0.3278, 0.3382, 0.9511], ["Mg", 0.365, 0.0352, 0.9464], ["O", 0.1616, 0.3279, 0.613], ["N", 0.923, 0.8884, 0.7325], ["O", 0.1621, 0.0248, 0.6754], ["Si", 0.3616, 0.0178, 0.8922], ["Mg", 0.4681, 0.7366, 0.7424], ["Mg", 0.6835, 0.9901, 0.6332], ["O", 0.2516, 0.3856, 0.8704], ["O", 0.1089, 0.4561, 0.8119], ["Mg", 0.82, 0.3456, 0.6316]]}, "structure_after_r2scan": {"lattice_angstrom": [[9.228, 5.328, 0.0], [-9.228, 5.328, 0.0], [0.0, 0.0, 47.201]], "sites_fractional": [["Si", 0.9971, 0.5014, 0.5813], ["Si", 0.1652, 0.8308, 0.582], ["Si", 0.996, 0.0016, 0.5815], ["Si", 0.1654, 0.333, 0.5773], ["Si", 0.3286, 0.6623, 0.5814], ["Si", 0.3314, 0.1652, 0.5806], ["Si", 0.4976, 0.4982, 0.5799], ["Si", 0.6635, 0.8306, 0.5792], ["Si", 0.4989, 0.9972, 0.5816], ["Si", 0.66, 0.3296, 0.5808], ["Si", 0.8286, 0.6645, 0.5812], ["Si", 0.8336, 0.1673, 0.5798], ["C", 0.1657, 0.6676, 0.5675], ["C", 0.3321, 0.9983, 0.5688], ["C", 0.1661, 0.165, 0.5667], ["C", 0.3322, 0.4998, 0.5668], ["C", 0.4954, 0.8309, 0.5677], ["C", 0.4959, 0.3307, 0.5671], ["C", 0.6641, 0.6644, 0.5668], ["C", 0.8306, 0.9987, 0.5666], ["C", 0.6638, 0.1642, 0.5677], ["C", 0.8277, 0.4977, 0.5676], ["C", 0.999, 0.8333, 0.569], ["C", 0.9991, 0.3344, 0.5663], ["Si", 0.1665, 0.6671, 0.5276], ["Si", 0.3331, 0.9993, 0.5278], ["Si", 0.1667, 0.166, 0.527], ["Si", 0.3333, 0.5005, 0.527], ["Si", 0.4987, 0.8331, 0.5275], ["Si", 0.4993, 0.3328, 0.5272], ["Si", 0.6665, 0.666, 0.5271], ["Si", 0.8332, 0.9998, 0.5272], ["Si", 0.6662, 0.1659, 0.5275], ["Si", 0.8321, 0.4995, 0.5277], ["Si", 0.9999, 0.8332, 0.5281], ["Si", 0.9996, 0.3337, 0.5269], ["C", 0.1667, 0.5, 0.514], ["C", 0.3333, 0.8333, 0.514], ["C", 0.1667, 1.0, 0.514], ["C", 0.3333, 0.3333, 0.514], ["C", 0.5, 0.6667, 0.514], ["C", 0.5, 0.1667, 0.514], ["C", 0.6667, 0.5, 0.514], ["C", 0.8333, 0.8333, 0.514], ["C", 0.6667, 1.0, 0.514], ["C", 0.8333, 0.3333, 0.514], ["C", 0.0, 0.6667, 0.514], ["C", 0.0, 0.1667, 0.514], ["Si", 0.1667, 0.5, 0.4739], ["Si", 0.3333, 0.8333, 0.4739], ["Si", 0.1667, 1.0, 0.4739], ["Si", 0.3333, 0.3333, 0.4739], ["Si", 0.5, 0.6667, 0.4739], ["Si", 0.5, 0.1667, 0.4739], ["Si", 0.6667, 0.5, 0.4739], ["Si", 0.8333, 0.8333, 0.4739], ["Si", 0.6667, 1.0, 0.4739], ["Si", 0.8333, 0.3333, 0.4739], ["Si", 0.0, 0.6667, 0.4739], ["Si", 0.0, 0.1667, 0.4739], ["C", 0.1667, 0.6667, 0.4605], ["C", 0.3333, 0.0, 0.4605], ["C", 0.1667, 0.1667, 0.4605], ["C", 0.3333, 0.5, 0.4605], ["C", 0.5, 0.8333, 0.4605], ["C", 0.5, 0.3333, 0.4605], ["C", 0.6667, 0.6667, 0.4605], ["C", 0.8333, 0.0, 0.4605], ["C", 0.6667, 0.1667, 0.4605], ["C", 0.8333, 0.5, 0.4605], ["C", 0.0, 0.8333, 0.4605], ["C", 0.0, 0.3333, 0.4605], ["Si", 0.1667, 0.6667, 0.4205], ["Si", 0.3333, 0.0, 0.4205], ["Si", 0.1667, 0.1667, 0.4205], ["Si", 0.3333, 0.5, 0.4205], ["Si", 0.5, 0.8333, 0.4205], ["Si", 0.5, 0.3333, 0.4205], ["Si", 0.6667, 0.6667, 0.4205], ["Si", 0.8333, 0.0, 0.4205], ["Si", 0.6667, 0.1667, 0.4205], ["Si", 0.8333, 0.5, 0.4205], ["Si", 0.0, 0.8333, 0.4205], ["Si", 0.0, 0.3333, 0.4205], ["C", 1.0, 0.5, 0.4073], ["C", 0.1667, 0.8333, 0.4073], ["C", 0.0, 0.0, 0.4073], ["C", 0.1667, 0.3333, 0.4073], ["C", 0.3333, 0.6667, 0.4073], ["C", 0.3333, 0.1667, 0.4073], ["C", 0.5, 0.5, 0.4073], ["C", 0.6667, 0.8333, 0.4073], ["C", 0.5, 1.0, 0.4073], ["C", 0.6667, 0.3333, 0.4073], ["C", 0.8333, 0.6667, 0.4073], ["C", 0.8333, 0.1667, 0.4073], ["Si", 1.0, 0.5, 0.3672], ["Si", 0.1667, 0.8333, 0.3672], ["Si", 0.0, 0.0, 0.3672], ["Si", 0.1667, 0.3333, 0.3672], ["Si", 0.3333, 0.6667, 0.3672], ["Si", 0.3333, 0.1667, 0.3672], ["Si", 0.5, 0.5, 0.3672], ["Si", 0.6667, 0.8333, 0.3672], ["Si", 0.5, 1.0, 0.3672], ["Si", 0.6667, 0.3333, 0.3672], ["Si", 0.8333, 0.6667, 0.3672], ["Si", 0.8333, 0.1667, 0.3672], ["C", 0.1667, 0.6667, 0.3539], ["C", 0.3333, 0.0, 0.3539], ["C", 0.1667, 0.1667, 0.3539], ["C", 0.3333, 0.5, 0.3539], ["C", 0.5, 0.8333, 0.3539], ["C", 0.5, 0.3333, 0.3539], ["C", 0.6667, 0.6667, 0.3539], ["C", 0.8333, 0.0, 0.3539], ["C", 0.6667, 0.1667, 0.3539], ["C", 0.8333, 0.5, 0.3539], ["C", 0.0, 0.8333, 0.3539], ["C", 0.0, 0.3333, 0.3539], ["H", 0.1667, 0.6667, 0.3312], ["H", 0.3333, 0.0, 0.3312], ["H", 0.1667, 0.1667, 0.3312], ["H", 0.3333, 0.5, 0.3312], ["H", 0.5, 0.8333, 0.3312], ["H", 0.5, 0.3333, 0.3312], ["H", 0.6667, 0.6667, 0.3312], ["H", 0.8333, 0.0, 0.3312], ["H", 0.6667, 0.1667, 0.3312], ["H", 0.8333, 0.5, 0.3312], ["H", 0.0, 0.8333, 0.3312], ["H", 0.0, 0.3333, 0.3312], ["Si", 0.0088, 0.4958, 0.9961], ["Si", 0.1702, 0.8385, 0.998], ["Si", 0.0009, 0.9987, 0.998], ["Si", 0.1663, 0.3297, 0.0002], ["Si", 0.3353, 0.6673, 0.0066], ["Si", 0.3321, 0.1704, 0.9989], ["Si", 0.5027, 0.503, 0.0001], ["Si", 0.6698, 0.8366, 0.9997], ["Si", 0.5005, 0.0027, 0.0001], ["Si", 0.6678, 0.3322, 0.0069], ["Si", 0.835, 0.6664, 0.9978], ["Si", 0.8415, 0.1713, 0.9997], ["C", 0.1674, 0.668, 0.012], ["C", 0.3349, 0.0035, 0.0128], ["C", 0.1664, 0.1653, 0.0138], ["C", 0.3356, 0.5, 0.0138], ["C", 0.5018, 0.8354, 0.0136], ["C", 0.5024, 0.3365, 0.0137], ["C", 0.6695, 0.668, 0.0122], ["C", 0.8347, 0.0007, 0.0133], ["C", 0.6688, 0.1661, 0.0139], ["C", 0.8388, 0.5001, 0.0111], ["C", 0.0006, 0.8304, 0.0124], ["C", 0.0052, 0.3364, 0.0141], ["Si", 0.166, 0.6665, 0.0532], ["Si", 0.3326, 0.0008, 0.0527], ["Si", 0.1653, 0.1652, 0.053], ["Si", 0.3334, 0.4996, 0.0541], ["Si", 0.5004, 0.834, 0.054], ["Si", 0.4999, 0.3336, 0.054], ["Si", 0.668, 0.6675, 0.0528], ["Si", 0.8346, 0.0002, 0.0528], ["Si", 0.6668, 0.1661, 0.054], ["Si", 0.8351, 0.5003, 0.0531], ["Si", 1.0, 0.8334, 0.0524], ["Si", 0.0011, 0.3335, 0.0532], ["C", 0.1667, 0.5, 0.0666], ["C", 0.3333, 0.8333, 0.0666], ["C", 0.1667, 1.0, 0.0666], ["C", 0.3333, 0.3333, 0.0666], ["C", 0.5, 0.6667, 0.0666], ["C", 0.5, 0.1667, 0.0666], ["C", 0.6667, 0.5, 0.0666], ["C", 0.8333, 0.8333, 0.0666], ["C", 0.6667, 1.0, 0.0666], ["C", 0.8333, 0.3333, 0.0666], ["C", 0.0, 0.6667, 0.0666], ["C", 0.0, 0.1667, 0.0666], ["Si", 0.1667, 0.5, 0.1067], ["Si", 0.3333, 0.8333, 0.1067], ["Si", 0.1667, 1.0, 0.1067], ["Si", 0.3333, 0.3333, 0.1067], ["Si", 0.5, 0.6667, 0.1067], ["Si", 0.5, 0.1667, 0.1067], ["Si", 0.6667, 0.5, 0.1067], ["Si", 0.8333, 0.8333, 0.1067], ["Si", 0.6667, 1.0, 0.1067], ["Si", 0.8333, 0.3333, 0.1067], ["Si", 0.0, 0.6667, 0.1067], ["Si", 0.0, 0.1667, 0.1067], ["C", 0.1667, 0.6667, 0.12], ["C", 0.3333, 0.0, 0.12], ["C", 0.1667, 0.1667, 0.12], ["C", 0.3333, 0.5, 0.12], ["C", 0.5, 0.8333, 0.12], ["C", 0.5, 0.3333, 0.12], ["C", 0.6667, 0.6667, 0.12], ["C", 0.8333, 0.0, 0.12], ["C", 0.6667, 0.1667, 0.12], ["C", 0.8333, 0.5, 0.12], ["C", 0.0, 0.8333, 0.12], ["C", 0.0, 0.3333, 0.12], ["Si", 0.1667, 0.6667, 0.16], ["Si", 0.3333, 0.0, 0.16], ["Si", 0.1667, 0.1667, 0.16], ["Si", 0.3333, 0.5, 0.16], ["Si", 0.5, 0.8333, 0.16], ["Si", 0.5, 0.3333, 0.16], ["Si", 0.6667, 0.6667, 0.16], ["Si", 0.8333, 0.0, 0.16], ["Si", 0.6667, 0.1667, 0.16], ["Si", 0.8333, 0.5, 0.16], ["Si", 0.0, 0.8333, 0.16], ["Si", 0.0, 0.3333, 0.16], ["C", 1.0, 0.5, 0.1733], ["C", 0.1667, 0.8333, 0.1733], ["C", 0.0, 0.0, 0.1733], ["C", 0.1667, 0.3333, 0.1733], ["C", 0.3333, 0.6667, 0.1733], ["C", 0.3333, 0.1667, 0.1733], ["C", 0.5, 0.5, 0.1733], ["C", 0.6667, 0.8333, 0.1733], ["C", 0.5, 1.0, 0.1733], ["C", 0.6667, 0.3333, 0.1733], ["C", 0.8333, 0.6667, 0.1733], ["C", 0.8333, 0.1667, 0.1733], ["Si", 1.0, 0.5, 0.2134], ["Si", 0.1667, 0.8333, 0.2134], ["Si", 0.0, 0.0, 0.2134], ["Si", 0.1667, 0.3333, 0.2134], ["Si", 0.3333, 0.6667, 0.2134], ["Si", 0.3333, 0.1667, 0.2134], ["Si", 0.5, 0.5, 0.2134], ["Si", 0.6667, 0.8333, 0.2134], ["Si", 0.5, 1.0, 0.2134], ["Si", 0.6667, 0.3333, 0.2134], ["Si", 0.8333, 0.6667, 0.2134], ["Si", 0.8333, 0.1667, 0.2134], ["C", 0.1667, 0.6667, 0.2267], ["C", 0.3333, 0.0, 0.2267], ["C", 0.1667, 0.1667, 0.2267], ["C", 0.3333, 0.5, 0.2267], ["C", 0.5, 0.8333, 0.2267], ["C", 0.5, 0.3333, 0.2267], ["C", 0.6667, 0.6667, 0.2267], ["C", 0.8333, 0.0, 0.2267], ["C", 0.6667, 0.1667, 0.2267], ["C", 0.8333, 0.5, 0.2267], ["C", 0.0, 0.8333, 0.2267], ["C", 0.0, 0.3333, 0.2267], ["H", 0.1667, 0.6667, 0.2494], ["H", 0.3333, 0.0, 0.2494], ["H", 0.1667, 0.1667, 0.2494], ["H", 0.3333, 0.5, 0.2494], ["H", 0.5, 0.8333, 0.2494], ["H", 0.5, 0.3333, 0.2494], ["H", 0.6667, 0.6667, 0.2494], ["H", 0.8333, 0.0, 0.2494], ["H", 0.6667, 0.1667, 0.2494], ["H", 0.8333, 0.5, 0.2494], ["H", 0.0, 0.8333, 0.2494], ["H", 0.0, 0.3333, 0.2494], ["Mg", 0.6073, 0.3595, 0.7586], ["Mg", 0.8627, 0.1972, 0.6791], ["Mg", 0.8942, 0.536, 0.9364], ["O", 0.4731, 0.9569, 0.8019], ["Mg", 0.6671, 0.1151, 0.7948], ["O", 0.9554, 0.6665, 0.6781], ["O", 0.6288, 0.7946, 0.7155], ["O", 0.6761, 0.0164, 0.9061], ["O", 0.2348, 0.8443, 0.7118], ["O", 0.5115, 0.0087, 0.9661], ["N", 0.8525, 0.187, 0.9647], ["Si", 0.5896, 0.8213, 0.6829], ["O", 0.972, 0.6199, 0.7988], ["Mg", 0.8363, 0.6675, 0.8213], ["Mg", 0.0549, 0.5681, 0.8307], ["Mg", 0.8312, 0.984, 0.7132], ["Mg", 0.3176, 0.1966, 0.7919], ["O", 0.6282, 0.5337, 0.8252], ["O", 0.3172, 0.65, 0.6161], ["O", 0.8805, 0.6228, 0.8626], ["Mg", 0.4762, 0.5078, 0.6971], ["N", 0.0049, 0.0285, 0.6174], ["Mg", 0.3708, 0.7534, 0.8099], ["N", 0.993, 0.1152, 0.8633], ["Mg", 0.2681, 0.4529, 0.8322], ["O", 0.4839, 0.4945, 0.9652], ["O", 0.3554, 0.1876, 0.8326], ["O", 0.9919, 0.4939, 0.7192], ["Mg", 0.2914, 0.3571, 0.7458], ["O", 0.9981, 0.4677, 0.8671], ["O", 0.3547, 0.3729, 0.9178], ["O", 0.2775, 0.187, 0.7225], ["O", 0.8239, 0.0634, 0.7973], ["O", 0.643, 0.3098, 0.6154], ["Mg", 0.6682, 0.6951, 0.9418], ["Mg", 0.4948, 0.1587, 0.6397], ["Mg", 0.6807, 0.0162, 0.9469], ["N", 0.35, 0.6345, 0.9097], ["O", 0.4913, 0.9522, 0.7326], ["Si", 0.0106, 0.3173, 0.9494], ["O", 0.8961, 0.1959, 0.7194], ["Si", 0.0006, 0.1758, 0.6283], ["Mg", 0.0891, 0.5521, 0.7759], ["O", 0.6543, 0.8344, 0.9656], ["O", 0.4695, 0.0029, 0.8671], ["N", 0.8474, 0.1742, 0.6164], ["O", 0.7204, 0.2967, 0.7352], ["O", 0.5596, 0.6653, 0.6683], ["Mg", 0.0526, 0.8463, 0.7025], ["N", 0.7372, 0.9795, 0.6733], ["N", 0.0266, 0.4878, 0.9599], ["O", 0.3817, 0.3165, 0.6732], ["Si", 0.9622, 0.5172, 0.6849], ["Mg", 0.7717, 0.7076, 0.8834], ["Mg", 0.7292, 0.6924, 0.7322], ["O", 0.1251, 0.5633, 0.6719], ["N", 0.4507, 0.1133, 0.6862], ["O", 0.1694, 0.8358, 0.6187], ["O", 0.0443, 0.2535, 0.6587], ["Si", 0.884, 0.3262, 0.7345], ["O", 0.8245, 0.6524, 0.9627], ["O", 0.331, 0.8848, 0.9134], ["O", 0.4453, 0.3855, 0.7728], ["O", 0.9994, 0.9848, 0.9646], ["Mg", 0.2027, 0.161, 0.8629], ["Si", 0.8424, 0.4565, 0.8738], ["N", 0.8165, 0.3627, 0.6739], ["Si", 0.38, 0.5066, 0.8953], ["O", 0.033, 0.7046, 0.9148], ["Mg", 0.8323, 0.8982, 0.7759], ["Mg", 0.9809, 0.6659, 0.6356], ["Mg", 0.0974, 0.7723, 0.8756], ["Mg", 0.0959, 0.8323, 0.7997], ["O", 0.6208, 0.4828, 0.7195], ["O", 0.2132, 0.9904, 0.8788], ["Mg", 0.8761, 0.98, 0.8324], ["Si", 0.3144, 0.1586, 0.6905], ["Mg", 0.3392, 0.3393, 0.6344], ["O", 0.4992, 0.9924, 0.618], ["O", 0.3316, 0.1635, 0.6169], ["N", 0.1751, 0.3359, 0.964], ["N", 0.4481, 0.633, 0.8253], ["Mg", 0.3647, 0.9216, 0.7648], ["O", 0.8288, 0.83, 0.9157], ["O", 0.6568, 0.8242, 0.6134], ["N", 0.5495, 0.577, 0.8805], ["O", 0.641, 0.7258, 0.7676], ["O", 0.7117, 0.3235, 0.8564], ["O", 0.345, 0.5404, 0.7234], ["O", 0.181, 0.8457, 0.9638], ["Mg", 0.1249, 0.0447, 0.7499], ["O", 0.1518, 0.2111, 0.7738], ["O", 0.8219, 0.6676, 0.616], ["Mg", 0.1527, 0.9991, 0.6357], ["Mg", 0.248, 0.6436, 0.7053], ["O", 0.9961, 0.2724, 0.9167], ["Mg", 0.8731, 0.033, 0.8995], ["O", 0.199, 0.7859, 0.835], ["Mg", 0.6514, 0.6645, 0.6332], ["O", 0.7351, 0.7851, 0.8481], ["Mg", 0.204, 0.6847, 0.9294], ["N", 0.3444, 0.1977, 0.9637], ["Mg", 0.0092, 0.2497, 0.7911], ["Mg", 0.6499, 0.1882, 0.8918], ["O", 0.4943, 0.4946, 0.6144], ["Mg", 0.049, 0.3166, 0.8778], ["O", 0.2383, 0.9935, 0.7772], ["Mg", 0.6442, 0.3241, 0.6995], ["O", 0.611, 0.262, 0.7932], ["Si", 0.4091, 0.9445, 0.7026], ["N", 0.4279, 0.8246, 0.6801], ["O", 0.938, 0.8674, 0.807], ["O", 0.9549, 0.3547, 0.7652], ["Mg", 0.9952, 0.8392, 0.9394], ["O", 0.4658, 0.157, 0.9096], ["Si", 0.576, 0.6339, 0.8461], ["Mg", 0.529, 0.5674, 0.7921], ["N", 0.9957, 0.5075, 0.6164], ["Mg", 0.4838, 0.8409, 0.8952], ["Mg", 0.5749, 0.3269, 0.8288], ["Mg", 0.145, 0.4829, 0.6367], ["Mg", 0.343, 0.8088, 0.6396], ["Mg", 0.3693, 0.0004, 0.8315], ["O", 0.7867, 0.4082, 0.9061], ["O", 0.2946, 0.7079, 0.7698], ["Si", 0.3304, 0.3388, 0.9508], ["Mg", 0.3672, 0.0363, 0.9456], ["O", 0.1621, 0.3263, 0.6133], ["N", 0.9315, 0.8872, 0.7338], ["O", 0.1671, 0.0258, 0.6759], ["Si", 0.366, 0.0154, 0.8912], ["Mg", 0.4799, 0.7381, 0.7459], ["Mg", 0.6846, 0.989, 0.6335], ["O", 0.2592, 0.3942, 0.8707], ["O", 0.1181, 0.4495, 0.8109], ["Mg", 0.8217, 0.3439, 0.6319]]}, "definitions": "The barrier for holes is the channel's valence edge less the insulator's, and that for electrons is the insulator's conduction edge less the channel's. By our own rule, the glass's valence edge passes over one filled level for every 20 anions, which in oxides usually puts it 0.2 to 0.7 eV under the highest, and with nitrogen can put it further. Its conduction edge passes over up to as many empty levels that are spread over fewer than ten atoms.", "run_times": ["r²SCAN and HSE06 on the channel's crystal (8 atoms): 8 s on 16 vCPUs (Intel Xeon).", "melt, quench and vibrations of the glass with PET-MAD, 6 runs (134 atoms): 1,095 to 1,670 s each on 4 vCPUs (Intel Xeon).", "r²SCAN relaxation of the glass in the DFT code, 6 runs (134 atoms): 159 to 777 s each on 16 vCPUs (AMD EPYC, Intel Xeon).", "levels of the glass in the DFT code, once with HSE06 and twice with dielectric-dependent PBE0, 6 runs (134 atoms): 255 to 763 s each on 16 vCPUs (AMD EPYC, Intel Xeon).", "melt and quench of the insulator on the channel with PET-MAD, 10 runs (304 atoms): 1,289 to 2,109 s each on 16 vCPUs (AMD EPYC).", "r²SCAN relaxation of the stack in the DFT code, 10 runs (400 atoms): 158 to 415 s each on 16 vCPUs (AMD EPYC, Intel Xeon)."]}